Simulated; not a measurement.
{"formula": "Mg3CrTa3N8", "space_group": "R-3m", "property": "altermagnetism and spin splitting", "method": {"name": "r²SCAN", "program": "dft", "known_error": "Its classing of a given order agreed with a second analysis for all 137 antiferromagnets in our tests, so it is as sure as the calculated order and structure."}, "notes": ["These values belong to the calculated collinear order, which may well not be the real one, and another order would have others.", "The values leave out spin–orbit coupling.", "The remaining notes are on the crystal's structure and ground state.", "A non-collinear magnetic order, of which none was calculated, may be lower.", "r²SCAN can choose the wrong magnetic order, or give one to a crystal that really has none."], "caution": "The crystal's structure or ground state is in some doubt; see the notes after the results.", "values": {"is_altermagnet": false, "largest_spin_moment_within_a_sphere_μB": 2.31}, "structure": {"cell": {"a": 6.093, "c": 15.155}, "sites": [["Mg", "9d", 0.5, 0, 0.5], ["Cr", "3a", 0, 0, 0], ["Ta", "9e", 0.5, 0, 0], ["N", "6c", 0, 0, 0.2538], ["N", "18h", 0.1659, 0.8341, 0.0735]], "relaxed_in": "r²SCAN", "starting_structure": "a calculated one from the Alexandria database"}, "ground_state": {"method": "r²SCAN", "program": "dft", "energy_above_hull_meV_per_atom": 83, "magnetic_order": "antiferromagnetic"}, "notes_on_the_results": {"notes": ["In the calculated order, spins are opposed in 2/3 of the Cr–Cr pairs at 6.09 Å and in 2/3 at 6.16 Å. The real crystal's pattern can be another.", "It isn't an altermagnet, since a translation takes one spin's atoms to the other's, which makes the two spins' bands the same at every k-point. None of the orders that were searched is one.", "The remaining notes are on the crystal's structure and ground state.", "Without a U, the gap in r²SCAN of a compound with moments on an open d shell can be several times too narrow."]}}